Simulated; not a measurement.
{"formula": "Hf4InC2Bi", "space_group": "P-6m2", "property": "optical response and colour of a metal", "method": {"name": "r²SCAN", "program": "dft", "known_error": "In our tests on 21 metals, its reflectance near 633 nm missed the measured one by 4 percentage points in the median, but by 19 to 28 in copper, TiN and AuAl₂, and in an earlier test by 38 in VN."}, "notes": ["The spectrum is that of independent particles, without local fields or spin–orbit coupling. The free electrons' damping isn't calculated, but taken as 0.1 eV. The transitions between bands are smeared by 0.1 eV, and their lifetimes, which would smooth peaks and dips, are left out.", "A reflectance is a flat surface's at normal incidence, and the colour is that of its mirror reflection in daylight. They and ε are means over polarisations. The film is free-standing and has that mean ε, and the sunlight is AM1.5G. The sphere is far smaller than the wavelength, and a value for a range is a mean over photon energy.", "The lowest plasmon is taken as the first energy at which ε₁ rises through zero with an ε₂ under 2, or under 5 if that zero is sharp. The strongest peak of energy loss can lie far higher. Over 8 eV ε₁ often grazes zero, so the plasmon can be many eV wide, and another zero could have counted. Its energy hasn't been tested against measurement."], "values": {"unscreened_plasma_energy_of_free_electrons_eV": 4.44, "least_unscreened_plasma_energy_over_polarisations_eV": 1.96, "polarisation_of_plasmon_and_onset": "across c", "lowest_plasmon_eV": 16.58, "interband_onset_eV": null, "reflectance_percent": {"450 nm": 47, "550 nm": 52, "633 nm": 52, "650 nm": 53}, "permittivity_at_633_nm": {"ε1": -0.94, "ε2": 15}, "interband_ε2": {"0.5 eV": 58, "0.75 eV": 43, "1 eV": 30, "1.25 eV": 27, "1.5 eV": 20, "2 eV": 15, "3 eV": 10, "5 eV": 11}, "plasmonic_quality_−ε1/ε2_at_633_nm": 0.06, "colour_CIELAB": {"L*": 77, "a*": -3, "b*": 4, "C*": 5}, "sunlight_absorbed_by_an_opaque_piece_percent": 43, "daylight_through_a_10_nm_film_percent": 28, "width_of_hyperbolic_range_eV": 0.0, "absorption_of_a_small_sphere_in_water_um2_per_um3": {"400 to 700 nm": 18, "700 to 1350 nm": 5.4}, "mean_interband_ε2_from_800_to_2500_nm": 34}, "structure": {"cell": {"a": 3.371, "c": 14.504}, "sites": [["Hf", "2g", 0, 0, 0.3344], ["Hf", "2h", "1/3", "2/3", 0.1693], ["In", "1a", 0, 0, 0], ["C", "2i", "2/3", "1/3", 0.2523], ["Bi", "1d", "1/3", "2/3", 0.5]], "relaxed_in": "r²SCAN", "starting_structure": "a calculated one from the Open Quantum Materials Database"}, "ground_state": {"method": "r²SCAN", "program": "dft", "energy_above_hull_meV_per_atom": 34, "magnetic_order": "none"}, "notes_on_the_results": {"notes": ["The free electrons' plasma energy is 4.44 eV (5.3 across c and 2.0 along c). The plasmon is given for light polarised across c, where the crystal conducts best. That polarisation's ε₁ first rises through zero at 2.98 eV, but with an ε₂ of 9.3 that is too damped to count as a plasmon. The lowest zero that is sharp, or has little loss, is the plasmon at 16.58 eV.", "For light polarised across c, the ε₂ of the transitions between bands is already over 1 at 0.3 eV, the lowest energy that is looked at, so no onset is given. A clear window, in which it stays under 1 just above the plasmon, is looked for only where the plasmon lies under 5 eV.", "At 633 nm, by axis, ε is −5.8 + 17i across c and 8.8 + 13i along c. Depending on the polarisation, it reflects 59% across c and 40% along c, a contrast of 18 points by the unrounded values.", "The absorption of a small sphere of it in water has no strong, clear peak between 0.5 and 5 eV, but rises to 46 μm² per μm³ by 5 eV. The sphere's plasmon needs ε₁ near −3.5 and a small ε₂.", "From 0.60 eV to 2.98 eV, ε₁ is negative for one polarisation and positive for another, and that is the widest of several such stretches. But to count as hyperbolic it has to be larger in size than ε₂ in both, and no such range is 0.05 eV wide. Within that stretch it comes nearest at 1.50 eV, where ε is −10 + 22i across c and 7.7 + 17i along c."]}, "run_times": {"this_property": ["r²SCAN single point with independent-particle optics (8 atoms, 507 k-points, 135 bands, k·p interpolation between the k-points): 89 s on 4 vCPUs (AMD EPYC)."]}}